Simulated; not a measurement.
{"formula": "WPO5", "space_group": "P2_12_12_1", "property": "refractive index and optical absorption", "method": {"name": "r²SCAN+U by independent particles, moved to HSE06's gap, without excitons, local fields, phonons or spin–orbit coupling", "program": "dft", "known_error": "We have no test on magnets, and in our tests on 54 other crystals with direct gaps over 1.2 eV, it missed the refractive index measured below the gap by 3% on average."}, "notes": ["In a magnet one shift for all transitions is crude, and those within an ion's own shell, which colour many such crystals, are missing. If p, d or f levels of W form a band edge, spin–orbit coupling mixes them, which can brighten a weak or forbidden transition, though not one that parity forbids.", "Spin–orbit coupling, which is left out, may change the gap and this spectrum.", "The onsets share the error of HSE06's gap. In our one test on a magnet of a 4d or 5d metal HSE06's gap was about 2 eV wider than the measured one, and in 44 magnetic insulators of 3d metals it missed by 0.7 eV on average.", "Coordinates of k are in the reciprocal axes of the conventional cell.", "The remaining notes are on the crystal's structure and ground state.", "A real form can lie above another if it is made at high pressure or temperature. DFT can also misrank two forms, as r²SCAN puts rutile above anatase, and hcp Co above bcc.", "The gap in r²SCAN+U may be too narrow, but a U on Mo or W can also open a gap in a crystal that is really a metal.", "The magnetic orders were compared without spin–orbit coupling, which is strong on W, and can change which is lowest.", "r²SCAN+U can choose the wrong magnetic order, or give one to a crystal that really has none.", "A U can give moments to a compound with one d electron that really has none, as it does the metal SrVO₃, and VO₂, whose ions really pair.", "With a U, an order of the d orbitals can distort a crystal far more than it really does."], "caution": "Some of these results are doubtful; see the notes after them.", "structure": {"cell": {"a": 5.285, "b": 12.313, "c": 13.058}, "sites": [["W", "4a", 0.2437, 0.1003, 0.3998], ["W", "4a", 0.2467, 0.4016, 0.4044], ["P", "4a", 0.2261, 0.3684, 0.7699], ["P", "4a", 0.2326, 0.1313, 0.7698], ["O", "4a", 0.0263, 0.0784, 0.5182], ["O", "4a", 0.027, 0.4207, 0.5109], ["O", "4a", 0.0289, 0.6194, 0.7763], ["O", "4a", 0.042, 0.8795, 0.7697], ["O", "4a", 0.0561, 0.881, 0.1931], ["O", "4a", 0.0774, 0.6192, 0.1875], ["O", "4a", 0.2281, 0.5583, 0.3618], ["O", "4a", 0.2325, 0.942, 0.3624], ["O", "4a", 0.248, 0.7501, 0.3184], ["O", "4a", 0.2493, 0.2505, 0.4188]], "relaxed_in": "r²SCAN+U (U = 3 eV on W)", "starting_structure": "a measured one from the Crystallography Open Database"}, "values": {"refractive_index_at_long_wavelengths": 2.38, "electronic_permittivity": 5.66, "refractive_index_at_589_nm": 0.66, "refractive_index_at_589_nm_by_polarisation": {"along a": 0.94, "along b": 0.58, "along c": 0.59}, "birefringence_at_long_wavelengths": 0.235, "birefringence_at_589_nm": 0.363, "abbe_number": null, "onset_of_direct_absorption_at_1_per_μm_eV": 1.17, "onset_above_band_gap_eV": 0.54, "onset_of_direct_absorption_at_10_per_μm_eV": 1.55, "direct_absorption_at_589_nm_per_μm": 46, "efficiency_of_an_ideal_solar_cell_0.5_μm_thick_by_direct_absorption_percent": 12.9}, "ground_state": {"method": "r²SCAN+U", "program": "dft", "energy_above_hull_meV_per_atom": 18, "magnetic_order": "ferromagnetic", "kind_of_order_is_decided_in_this_method": false}, "notes_on_the_results": {"notes": ["Every transition is moved up by 0.10 eV, which makes the least direct gap 1.13 eV, as in HSE06. The band gap in HSE06 is 0.63 eV, and without a phonon or the flip of a spin nothing is absorbed between the two.", "The transition across r²SCAN+U's least direct gap, at a point near k = (0.45, 0.02, 0.01), is weak: its Kane energy 2|p|²/m is 0.10 eV, as a mean over polarisations (0.00 along a, 0.00 along b and 0.30 along c). The first transition at that point whose mean Kane energy is 1 eV or more lies 0.60 eV higher.", "The polarisations' onsets lie close together: their spread, from where one reaches 1 per μm to where all do, is 0.06 eV.", "Up to 8 eV, the mean ε₂, smoothed, has peaks of 12 at 1.8 eV, 0.66 at 3.3 eV, 3.4 at 5.1 eV and 2.3 at 6.3 eV.", "Light of 589 nm lies above the direct gap, so the index there is the real part of a complex one, which we haven't tested and which can change fast with the wavelength. The mean index doesn't rise from 656 nm to 486, where it is 2.51 and 1.07, so it has no Abbe number.", "Sunlight (AM1.5G) offers 61.4 mA/cm² above the band gap of 0.63 eV, of which a film 500 nm thick on a mirror, with no reflection at its front, absorbs 40.6 by direct transitions. With only the radiative loss of a perfect absorber with that gap, a film's efficiency would be 12.9%.", "HSE06 can hold up moments and open a false gap in a compound of a 4d or 5d metal that is really a metal, as many ruthenates and molybdates are.", "The remaining notes are on the crystal's structure and ground state.", "The crystal's relaxation began in space group Pnma with 56 atoms in the primitive cell, and didn't keep that symmetry.", "The crystal lies 18 meV per atom above another structure of this formula, one from the Materials Project in space group P2_12_12_1 too but with its atoms arranged differently.", "The magnetic order is undecided, since the lowest states are too close to rank with confidence."]}, "run_times": {"this_property": ["HSE06 single point with band energies, 2 runs (56 atoms, 8 k-points, bands at 8 k-points, spin-polarised): 18 to 25 min each on 32 vCPUs (AMD EPYC).", "PBEsol+U single point, 2 runs (56 atoms, 4 k-points, spin-polarised): 38 to 42 s each on 4 vCPUs (AMD EPYC).", "PBEsol+U search for the lowest filling of the orbitals (56 atoms, 4 k-points, spin-polarised, light settings): 6.8 min on 16 vCPUs (AMD EPYC).", "r²SCAN+U single point with independent-particle optics, 2 runs (56 atoms, 63 k-points, spin-polarised): 7.4 min (1 k-point for the optics, 112 empty bands) and 71 min (216 empty bands) on 16 vCPUs (AMD EPYC).", "Together these used 46 vCPU-hours."]}}